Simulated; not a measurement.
{"formula": "Rh4Ga3Sn", "space_group": "I4/mmm", "property": "plasma frequency and Fermi velocity", "method": {"name": "r²SCAN", "program": "The DFT code and BoltzTraP2 26.3.1", "known_error": "In our tests on 28 metals, its plasma frequencies missed the measured ones by 13% in the median and were mostly too high, most of all in the magnets Fe and FeSn, at 1.7 and 2.6 times the measured."}, "notes": ["BoltzTraP2 interpolated the bands from 180 irreducible k-points. The sums over the Fermi surface are at 300 K, without spin–orbit coupling. The plasma frequency is Drude's, unscreened. All electrons are taken to have one mean free path λ, which isn't calculated. Correlations that make electrons heavier are left out."], "structure": {"cell": {"a": 4.176, "c": 13.224}, "sites": [["Rh", "8g", 0, 0.5, 0.1318], ["Ga", "2a", 0, 0, 0], ["Ga", "4e", 0, 0, 0.2481], ["Sn", "2b", 0, 0, 0.5]], "relaxed_in": "r²SCAN", "starting_structure": "a calculated one from the Alexandria database"}, "values": {"plasma_frequency_eV": 5.8, "rms_fermi_velocity_1e5_m_per_s": 7.74, "resistivity_times_mean_free_path_1e-16_ohm_m2": 12.3, "lowest_plasma_frequency_eV": 5.04, "highest_plasma_frequency_eV": 7.09, "resistivity_times_mean_free_path_along_best_axis_1e-16_ohm_m2": 8.29, "resistivity_times_mean_free_path_along_worst_axis_1e-16_ohm_m2": 16.1}, "ground_state": {"method": "r²SCAN", "program": "dft", "energy_above_hull_meV_per_atom": 71, "magnetic_order": "none"}, "notes_on_the_results": {"notes": ["The plasma frequency is 5.04 eV in the ab plane and 7.09 along c, with a root mean square of 5.80. On their own k-mesh, these sums have 0.31 states per eV and atom at the Fermi level.", "The resistivity times λ is 16.1 × 10⁻¹⁶ Ω m² in the ab plane and 8.29 along c, with a harmonic mean of 12.3."]}, "run_times": {"this_property": ["r²SCAN single point with band energies, 2 runs (8 atoms, 400 k-points): 12 s (bands at 87 k-points) and 17 s (bands at 180 k-points) on 4 vCPUs (AMD EPYC).", "r²SCAN single point with band energies (8 atoms, 400 k-points, bands at 320 k-points): 9 s on 16 vCPUs (AMD EPYC).", "BoltzTraP2, band interpolation and Boltzmann transport, 2 runs (8 atoms, 6 bands): 10 s (87 irreducible k-points) and 14 s (180 irreducible k-points) on 4 vCPUs (AMD EPYC).", "Together these used 5.9 vCPU-minutes."]}}